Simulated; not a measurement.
{"formula": "C3H5N5O3Zn", "space_group": "Cc", "property": "electric field gradients and quadrupole couplings", "method": {"name": "r²SCAN+rVV10", "program": "dft", "known_error": "In our tests on 74 crystals, 83 quadrupole couplings of various elements lay typically 10% from the measured ones, and within 25% four times in five, though small ones can be far off."}, "notes": ["The gradients are for atoms at rest. Vzz is the tensor's principal value of largest size. A coupling is the size of eQVzz/h, for the isotope's tabulated quadrupole moment Q (Stone, IAEA, INDC(NDS)-0833, 2021). A site's number counts its element's sites in the structure's order.", "Our tests had no ²H, and no ¹⁴N in a molecule. Where water or a CH₃, NH₃ or NH₄ group turns, a measured coupling is an average, and can be far smaller.", "The remaining notes are on the crystal's structure and ground state.", "The gap in r²SCAN+rVV10 is typically 20 to 30% too narrow, by our tests."], "caution": "Some of these results are doubtful; see the notes after them.", "values": {"sites": {"Zn": {"Vzz_1e21_V_per_m2": -3.14, "asymmetry": 0.83, "isotope": "67Zn", "quadrupole_coupling_size_MHz": 9.26, "highest_NQR_line_MHz": 2.52}, "C1": {"Vzz_1e21_V_per_m2": 2.73, "asymmetry": 0.59}, "C2": {"Vzz_1e21_V_per_m2": 2.96, "asymmetry": 0.27}, "C3": {"Vzz_1e21_V_per_m2": 2.77, "asymmetry": 0.55}, "O1": {"Vzz_1e21_V_per_m2": -13.8, "asymmetry": 0.57, "isotope": "17O", "quadrupole_coupling_size_MHz": 8.57, "highest_NQR_line_MHz": 2.44}, "O2": {"Vzz_1e21_V_per_m2": -12.8, "asymmetry": 0.75, "isotope": "17O", "quadrupole_coupling_size_MHz": 7.9, "highest_NQR_line_MHz": 2.18}, "O3": {"Vzz_1e21_V_per_m2": -13.4, "asymmetry": 0.62, "isotope": "17O", "quadrupole_coupling_size_MHz": 8.27, "highest_NQR_line_MHz": 2.33}, "N1": {"Vzz_1e21_V_per_m2": 5.31, "asymmetry": 0.45, "Vzz_axis": "at 31° to its shortest bond (to C)", "isotope": "14N", "quadrupole_coupling_size_MHz": 2.63, "highest_NQR_line_MHz": 2.26}, "N2": {"Vzz_1e21_V_per_m2": 9.15, "asymmetry": 0.84, "Vzz_axis": "towards a neighbouring N", "isotope": "14N", "quadrupole_coupling_size_MHz": 4.52, "highest_NQR_line_MHz": 4.34}, "N3": {"Vzz_1e21_V_per_m2": 5.25, "asymmetry": 0.28, "Vzz_axis": "at 30° to its shortest bond (to C)", "isotope": "14N", "quadrupole_coupling_size_MHz": 2.6, "highest_NQR_line_MHz": 2.13}, "N4": {"Vzz_1e21_V_per_m2": 8.83, "asymmetry": 0.83, "Vzz_axis": "towards a neighbouring N", "isotope": "14N", "quadrupole_coupling_size_MHz": 4.37, "highest_NQR_line_MHz": 4.18}, "N5": {"Vzz_1e21_V_per_m2": -6.47, "asymmetry": 0.4, "Vzz_axis": "at 90° to the line to its nearest atom, an H", "isotope": "14N", "quadrupole_coupling_size_MHz": 3.2, "highest_NQR_line_MHz": 2.72}, "H1": {"Vzz_1e21_V_per_m2": 2.91, "asymmetry": 0.17, "isotope": "2H", "quadrupole_coupling_size_MHz": 0.201, "highest_NQR_line_MHz": 0.159}, "H2": {"Vzz_1e21_V_per_m2": 3.19, "asymmetry": 0.14, "isotope": "2H", "quadrupole_coupling_size_MHz": 0.221, "highest_NQR_line_MHz": 0.173}, "H3": {"Vzz_1e21_V_per_m2": 3.02, "asymmetry": 0.11, "isotope": "2H", "quadrupole_coupling_size_MHz": 0.209, "highest_NQR_line_MHz": 0.163}, "H4": {"Vzz_1e21_V_per_m2": 3.24, "asymmetry": 0.13, "isotope": "2H", "quadrupole_coupling_size_MHz": 0.224, "highest_NQR_line_MHz": 0.176}, "H5": {"Vzz_1e21_V_per_m2": 3.12, "asymmetry": 0.13, "isotope": "2H", "quadrupole_coupling_size_MHz": 0.216, "highest_NQR_line_MHz": 0.169}}}, "structure": {"cell": {"a": 9.452, "b": 9.374, "c": 7.844, "beta": 113.2}, "sites": [["Zn", "4a", 0.0001, 0.0876, -0.0004], ["C", "4a", 0.0308, 0.3573, 0.8279], ["C", "4a", 0.2758, 0.2197, 0.2597], ["C", "4a", 0.3125, 0.0143, 0.6742], ["O", "4a", 0.1713, 0.3396, 0.89], ["O", "4a", 0.1874, 0.3143, 0.2716], ["O", "4a", 0.2642, 0.1327, 0.6071], ["N", "4a", 0.2169, 0.0934, 0.175], ["N", "4a", 0.3651, 0.4183, 0.6506], ["N", "4a", 0.4309, 0.2451, 0.3338], ["N", "4a", 0.4461, 0.4035, 0.8494], ["N", "4a", 0.4678, 0.0137, 0.2503], ["H", "4a", 0.0417, 0.4348, 0.2476], ["H", "4a", 0.0444, 0.1535, 0.3749], ["H", "4a", 0.2961, 0.3303, 0.6046], ["H", "4a", 0.2962, 0.4936, 0.125], ["H", "4a", 0.3753, 0.347, 0.8951]], "relaxed_in": "r²SCAN+rVV10", "starting_structure": "a measured one from the Crystallography Open Database"}, "ground_state": {"method": "r²SCAN+rVV10", "program": "dft", "energy_above_hull_meV_per_atom": 60, "magnetic_order": "none"}, "notes_on_the_results": {"notes": ["By Löwdin's projections, N2's p orbital along the axis of Vzz holds 1.06 electrons, and the two across it 1.55 each on average; N4's p orbital along the axis of Vzz holds 1.07 electrons, and the two across it 1.54 each on average; N5's p orbital along the axis of Vzz holds 1.59 electrons, and the two across it 1.26 each on average. These counts move charge from anions to cations, so they compare only between sites with like neighbours, and to about 0.03 electron. In our tests such counts followed large changes of a gradient, but not always those of about 10%.", "Where the asymmetry is near 1, Vzz's sign and axis say little."]}, "run_times": {"this_property": ["r²SCAN+rVV10 single point with electric field gradients (34 atoms, 128 k-points): 23 s on 16 vCPUs (AMD EPYC).", "r²SCAN+rVV10 single point (34 atoms, 128 k-points): 27 s on 16 vCPUs (AMD EPYC).", "Together these used 13 vCPU-minutes."]}}